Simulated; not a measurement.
{"formula": "CuF2·2H2O", "space_group": "C2/m", "property": "orbital make-up of the electronic states", "method": {"name": "r²SCAN+U+rVV10 (U = 3 eV on Cu), with Löwdin's projections of the states", "program": "our DFT code", "known_error": "In our tests on eleven compounds of Cr to Ni, VASP's U, which acts on other orbitals than our DFT code's, gave the d states 1 to 9 points more of the valence edge, in one made the lowest empty state another band's, and moved the d states' centre up by up to 0.4 eV and the anion's p down by up to 0.6 in the five where those were compared, while another choice of orbitals often changes a share by 10 to 60% of itself."}, "notes": ["Our DFT code projects the states on free atoms' orbitals, made orthogonal by Löwdin's method, and our own script averages over energy, so counts and shares are approximate.", "A shell's centre is the mean energy of the middle 80% of its filled states, over all its element's atoms, and its marks are the means around their 10% and 90% points. Its count includes its share of the bonds, so a formally empty shell has one too.", "What a shell has below the lowest energy that is counted, as in the 2s bands of N, O and F, is left out, so its count can be short.", "Energies are from the valence-band top, and states are counted down to −12 eV. A shell may have gaps between its marks, so its centre is a mean and needn't be a level. Weight in a distant band can pull a mark far out, and the centre too.", "The U lowers the filled states of the shell that it acts on and raises the empty ones, so these figures depend on its size.", "The shares of the highest filled and the lowest empty state are means over any states that are degenerate with them. Those within 0.3 eV can differ, since a flatter band nearby can outweigh that state.", "The rest of the states lies in shells that aren't named, such as most elements' outer s, or in no orbital, as between the atoms. Most metals' empty p shells aren't projected on, so their neighbours' counts and shares take in part of that weight.", "The remaining notes are on the crystal's structure and ground state.", "In our tests on ten oxides and oxychlorides of divalent Cu, the gap in r²SCAN with a U missed measured ones by 0.4 eV on average, and was from 1.0 too narrow to 0.4 too wide.", "r²SCAN+U+rVV10 can choose the wrong magnetic order, or give one to a crystal that really has none."], "caution": "The crystal's structure or ground state is in some doubt; see the notes after the results.", "structure": {"cell": {"a": 6.363, "b": 7.368, "c": 3.202, "beta": 106.04}, "sites": [["Cu", "2a", 0, 0, 0], ["O", "4g", 0, 0.2608, 0], ["H", "8j", 0.1063, 0.3377, 0.2049], ["F", "4i", 0.2334, 0, 0.5289]], "relaxed_in": "r²SCAN+U+rVV10 (U = 3 eV on Cu)", "starting_structure": "a calculated one from the Materials Project"}, "values": {"filled_shells": {"Cu 3d": {"electrons_per_atom": 9.1, "centre_eV": -2.49, "lower_mark_eV": -4.8, "upper_mark_eV": -0.4}, "O 2p": {"electrons_per_atom": 5.1, "centre_eV": -3.66, "lower_mark_eV": -7.2, "upper_mark_eV": -0.5}, "H 1s": {"electrons_per_atom": 0.3, "centre_eV": -6.76, "lower_mark_eV": -7.4, "upper_mark_eV": -4.0}, "F 2p": {"electrons_per_atom": 5.7, "centre_eV": -2.51, "lower_mark_eV": -4.7, "upper_mark_eV": -0.8}}, "shares_within_0.3_eV_of_the_valence_band_top_percent": {"Cu 3d": 44, "O 2p": 30, "F 2p": 24, "the rest": 2}, "shares_within_0.3_eV_of_the_conduction_band_bottom_percent": {"Cu 3d": 76, "F 2p": 10, "O 2p": 8, "H 1s": 1, "the rest": 5}, "shares_of_the_highest_filled_state_percent": {"O 2p": 82, "Cu 3d": 17}, "shares_of_the_lowest_empty_state_percent": {"Cu 3d": 77, "F 2p": 11, "O 2p": 6, "H 1s": 1, "the rest": 5}}, "ground_state": {"method": "r²SCAN+U+rVV10", "program": "our DFT code", "energy_above_hull_meV_per_atom": 0, "magnetic_order": "antiferromagnetic"}, "notes_on_the_results": {"notes": ["The remaining notes are on the crystal's structure and ground state.", "The electrons with a U may settle in several states, and this is the lowest that a search found in this cell."]}, "run_times": {"this_property": ["Our DFT code, r²SCAN+U+rVV10 single point with density of states (18 atoms, 128 k-points, 1,296-point k-mesh for the density of states, spin-polarised): 44 s on 16 vCPUs (AMD EPYC)."]}}